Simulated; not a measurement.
{"material": "amorphous SiO₂/largely crystalline HfO₂ with an oxide layer of 75% Ge and 25% In", "family": "dipole layers between amorphous silica and largely crystalline hafnia", "design": {"dopant": "In", "codopant": "Ge", "share": 75}, "added_cations_1e14_per_cm2": {"Ge": 5.44, "In": 1.81}, "method": "Learned potentials made this structure. NEP89 quenched the two films, and PET-MAD relaxed them, and then, with every mass set to 25 u, melted the middle of the stack at 5000 K, held it at 3200 K for 4.5 ps, cooled it to 1400 K in 9 ps and then to 100 K, and relaxed it. r²SCAN at 500 eV (PAW, Γ point, dipole correction) then relaxed it for up to 12 steps, towards 0.12 eV/Å. Atoms tagged 0 stayed where the potentials put them, and those tagged 2 moved as one body. The undoped stacks' and crystalline oxides' values were calculated beforehand in the DFT code, with the same PAW files. A threshold shift is the vacuum step of a blank, which is the same stack with a layer of HfO₂, less this stack's.", "check_against_measurements": "This method missed its check: for six elements, differences between mean shifts were 0.32 V off, where 0.25 was allowed and predicting no change gives 0.44. That supports a large change's direction, and not its size. The other quantities are unchecked. No measured shift was compared for Ge. No measured shift was compared for In.", "limits": "There is no silicon channel, gate metal or fixed charge, and the layer was put at the interface by hand. The potentials have no explicit long-range electrostatics. PET-MAD's energies favour large dipoles more than r²SCAN's do, so it probably exaggerates differences between layers. The slab's free faces can set its gap. The melt's height is fixed by an assumed volume for each oxide, which the added thickness mostly repeats.", "note": "This is one small glass. Its step scatters from glass to glass by 0.6 to 1.2 V, depending on the layer, so only the mean of many is a prediction. A state's shares are as the DFT code divides it among the atoms, and another division would give other shares.", "zero_of_the_shifts": "The blank only adds HfO₂ to HfO₂, which should shift nothing, yet its vacuum step lies 0.26 ± 0.05 V from that of the stack with no layer, for an unknown cause. So the zero of these shifts is unsure by about that much, and those from the blank were mostly more negative than the measured ones. This layer's mean shift is negative from the blank and positive from the stack with no layer, so the calculation doesn't show which way it moves a threshold.", "threshold_shift_of_all_cells_V": {"mean": -0.107, "standard_error": 0.071, "cells": 124, "mean_from_the_stack_with_no_layer": 0.168}, "r2SCAN": {"vacuum_step_hafnia_less_silica_eV": -1.904, "slab_gap_eV": 2.722, "highest_filled_state_shares": {"Si": 0.03, "O": 0.96, "Hf": 0.0, "Ge": 0.01, "In": 0.0}, "lowest_empty_state_shares": {"Si": 0.01, "O": 0.52, "Hf": 0.08, "Ge": 0.07, "In": 0.32}, "threshold_shift_V": -0.498, "largest_force_left_eV_per_angstrom": 0.364, "dopants": {"Ge": {"effective_coordination_number": 4.31, "oxygen_bond_angstrom": 1.793, "share_of_its_oxygens_on_Si": 0.35, "share_of_its_oxygens_on_Hf": 0.43}, "In": {"effective_coordination_number": 4.66, "oxygen_bond_angstrom": 2.16, "share_of_its_oxygens_on_Si": 0.4, "share_of_its_oxygens_on_Hf": 0.5}}, "Si_O_Si_bridges": 41, "oxygens_on_one_Si": 15, "O_O_bonds": 0}, "structure_from_the_learned_potentials": {"cell_angstrom": [10.5, 10.5, 29.0], "elements": "Si O O O O O Si Si Si O O Si O O O O Si O Si O O Si Si O O O Si O O Si O O Si Si O Si O Si O O Si Si Si O O O O O Si O O O O O O O O O Si O O O Si O Si O Si O O O Si O Hf Hf Hf O O O O O O O O O O O O Hf Hf Hf O O Hf Hf Hf O Hf Hf O Hf Hf O O O O O Hf O O O Hf Hf O Hf O O O Hf O Hf O O O O O O O O Hf O O O O O O Hf Hf Hf O Hf O O O O O O O O O O Ge O O O Ge Ge O O O In O Ge Ge O In Ge O", "tags": "11100010111010010101100000010100011110001100100101010010101101101001010122221122211221111112112221212121112211112111221221111222221221212221112211111111111111111111111", "positions_angstrom": [[9.209, 6.051, 11.133], [8.773, 5.174, 9.849], [6.742, 9.149, 10.171], [1.648, 9.165, 5.602], [3.771, 7.743, 5.224], [7.476, 1.032, 5.865], [5.278, 2.124, 16.302], [8.667, 5.42, 8.278], [5.045, 8.172, 13.568], [2.663, 1.016, 13.204], [0.641, 3.759, 11.638], [5.131, 8.196, 6.011], [4.278, 7.237, 17.545], [7.151, 5.95, 8.158], [3.136, 3.356, 7.168], [6.138, 4.22, 13.554], [9.757, 3.975, 6.256], [0.293, 6.259, 10.826], [4.71, 3.02, 7.14], [5.994, 3.331, 11.105], [1.758, 4.379, 9.335], [0.182, 9.459, 6.218], [2.316, 7.725, 5.92], [6.136, 0.165, 7.887], [9.752, 8.157, 5.881], [8.655, 4.036, 7.444], [6.038, 0.501, 6.328], [4.949, 0.736, 10.19], [9.465, 2.635, 5.451], [1.307, 4.97, 10.8], [4.958, 1.707, 6.202], [1.26, 6.576, 5.501], [10.224, 6.617, 6.066], [3.805, 6.658, 11.332], [5.179, 0.426, 16.821], [5.767, 2.187, 10.023], [6.448, 8.365, 12.75], [5.891, 5.716, 7.17], [1.317, 1.88, 8.469], [0.708, 3.971, 6.973], [6.282, 0.034, 9.488], [5.237, 4.252, 12.234], [0.189, 0.71, 8.628], [9.818, 6.382, 7.637], [0.211, 0.41, 12.851], [0.458, 9.828, 7.794], [9.933, 0.17, 5.502], [7.204, 1.377, 9.847], [9.016, 1.282, 6.219], [5.866, 3.734, 16.468], [6.062, 6.858, 5.995], [10.262, 0.569, 10.212], [9.345, 1.273, 7.839], [4.539, 5.926, 8.061], [3.682, 7.487, 9.936], [2.402, 7.455, 7.531], [8.454, 7.477, 11.271], [9.585, 5.311, 5.328], [1.203, 1.195, 13.845], [2.596, 5.632, 11.491], [4.741, 8.423, 7.582], [5.628, 1.213, 12.978], [9.585, 0.701, 11.707], [5.104, 2.772, 8.684], [7.515, 8.759, 11.574], [5.697, 9.625, 5.505], [1.774, 3.389, 8.038], [8.941, 5.142, 12.443], [5.662, 4.224, 6.57], [3.878, 7.72, 12.549], [3.788, 7.325, 8.338], [8.429, 10.067, 11.937], [4.555, 4.475, 23.336], [8.055, 9.728, 23.354], [6.305, 1.811, 22.239], [8.055, 0.696, 21.962], [3.714, 9.959, 19.38], [0.827, 10.095, 17.789], [6.307, 8.433, 23.723], [4.556, 3.222, 21.751], [8.059, 8.477, 21.769], [9.92, 5.535, 16.369], [4.711, 4.983, 18.471], [6.303, 5.622, 23.769], [6.302, 0.376, 23.775], [6.986, 8.968, 15.912], [4.308, 2.321, 17.799], [4.636, 8.249, 19.574], [2.728, 5.819, 18.544], [7.93, 8.44, 19.575], [9.517, 7.16, 20.046], [4.555, 0.695, 21.954], [4.917, 8.876, 16.283], [9.876, 6.117, 18.399], [4.555, 9.729, 23.351], [1.055, 0.696, 21.955], [1.055, 4.476, 23.341], [8.1, 2.984, 19.608], [4.557, 8.474, 21.768], [4.941, 5.526, 16.416], [8.054, 4.475, 23.34], [1.461, 1.949, 17.856], [2.805, 0.379, 23.772], [2.862, 5.006, 16.487], [6.346, 7.308, 20.174], [0.842, 4.74, 18.585], [2.807, 7.065, 22.248], [9.802, 3.183, 23.714], [9.881, 2.224, 20.05], [5.084, 7.113, 14.93], [4.485, 3.301, 19.597], [3.098, 0.624, 18.014], [9.808, 8.435, 23.725], [7.397, 0.172, 17.314], [8.726, 3.57, 14.468], [6.161, 9.011, 18.296], [8.056, 5.95, 21.956], [9.804, 1.814, 22.243], [1.188, 0.704, 15.399], [9.807, 7.066, 22.249], [2.807, 5.624, 23.769], [2.895, 1.883, 19.989], [7.699, 2.184, 17.845], [8.457, 4.605, 18.507], [10.023, 2.807, 16.638], [2.806, 3.183, 23.707], [1.05, 3.223, 21.757], [9.806, 0.378, 23.776], [2.805, 1.812, 22.238], [8.055, 3.223, 21.754], [3.044, 7.108, 20.03], [9.805, 5.623, 23.769], [1.057, 5.948, 21.955], [1.193, 7.225, 17.929], [1.056, 8.474, 21.767], [8.044, 3.676, 16.368], [1.055, 9.73, 23.35], [6.306, 7.066, 22.248], [6.304, 3.181, 23.708], [1.222, 3.034, 19.628], [9.14, 0.217, 16.426], [6.247, 2.369, 20.102], [4.556, 5.948, 21.95], [2.805, 8.436, 23.721], [4.618, 9.468, 14.415], [4.078, 2.262, 15.2], [3.843, 3.456, 12.602], [0.75, 2.783, 14.039], [8.654, 7.665, 17.667], [5.112, 5.709, 11.525], [10.35, 6.598, 14.975], [2.97, 9.414, 16.745], [0.902, 7.972, 15.357], [8.228, 10.298, 19.1], [9.992, 3.807, 13.031], [4.126, 1.913, 13.445], [7.04, 5.885, 16.36], [2.78, 4.376, 19.963], [0.587, 5.292, 14.09], [7.215, 2.404, 13.448], [6.847, 1.803, 15.614], [0.126, 1.062, 16.792], [7.818, 7.444, 16.091], [8.816, 7.358, 14.652], [1.117, 4.008, 15.825], [1.363, 8.661, 16.908], [8.989, 2.184, 12.232]]}, "structure_after_r2SCAN": {"cell_angstrom": [10.5, 10.5, 29.0], "elements": "Si O O O O O Si Si Si O O Si O O O O Si O Si O O Si Si O O O Si O O Si O O Si Si O Si O Si O O Si Si Si O O O O O Si O O O O O O O O O Si O O O Si O Si O Si O O O Si O Hf Hf Hf O O O O O O O O O O O O Hf Hf Hf O O Hf Hf Hf O Hf Hf O Hf Hf O O O O O Hf O O O Hf Hf O Hf O O O Hf O Hf O O O O O O O O Hf O O O O O O Hf Hf Hf O Hf O O O O O O O O O O Ge O O O Ge Ge O O O In O Ge Ge O In Ge O", "tags": "11100010111010010101100000010100011110001100100101010010101101101001010122221122211221111112112221212121112211112111221221111222221221212221112211111111111111111111111", "positions_angstrom": [[9.425, 6.023, 11.087], [8.855, 5.169, 9.844], [7.078, 9.232, 10.046], [1.648, 9.165, 5.602], [3.771, 7.743, 5.224], [7.476, 1.032, 5.865], [5.894, 1.987, 16.027], [8.667, 5.42, 8.278], [5.334, 8.124, 13.385], [3.1, 0.927, 12.922], [0.904, 3.691, 11.478], [5.131, 8.196, 6.011], [5.05, 7.15, 17.281], [7.151, 5.95, 8.158], [3.136, 3.356, 7.168], [6.399, 4.345, 13.507], [9.757, 3.975, 6.256], [0.492, 6.234, 10.729], [4.71, 3.02, 7.14], [6.213, 3.435, 11.0], [1.927, 4.435, 9.252], [0.182, 9.459, 6.218], [2.316, 7.725, 5.92], [6.136, 0.165, 7.887], [9.752, 8.157, 5.881], [8.655, 4.036, 7.444], [6.038, 0.501, 6.328], [5.161, 0.768, 10.238], [9.465, 2.635, 5.451], [1.518, 4.972, 10.718], [4.958, 1.707, 6.202], [1.26, 6.576, 5.501], [10.224, 6.617, 6.066], [3.952, 6.666, 11.293], [5.737, 0.268, 16.681], [5.913, 2.245, 9.973], [6.666, 8.339, 12.512], [5.891, 5.716, 7.17], [1.317, 1.88, 8.469], [0.708, 3.971, 6.973], [6.462, 0.098, 9.453], [5.487, 4.314, 12.166], [0.189, 0.71, 8.628], [9.818, 6.382, 7.637], [0.584, 0.296, 12.723], [0.458, 9.828, 7.794], [9.933, 0.17, 5.502], [7.354, 1.476, 9.718], [9.016, 1.282, 6.219], [6.652, 3.559, 16.027], [6.062, 6.858, 5.995], [10.365, 0.51, 10.195], [9.345, 1.273, 7.839], [4.539, 5.926, 8.061], [3.739, 7.517, 9.932], [2.402, 7.455, 7.531], [8.719, 7.472, 11.199], [9.585, 5.311, 5.328], [1.66, 1.068, 13.631], [2.79, 5.594, 11.465], [4.741, 8.423, 7.582], [6.056, 1.314, 12.752], [9.845, 0.637, 11.725], [5.104, 2.772, 8.684], [7.798, 8.77, 11.446], [5.697, 9.625, 5.505], [1.774, 3.389, 8.038], [9.291, 5.095, 12.41], [5.662, 4.224, 6.57], [4.049, 7.728, 12.504], [3.788, 7.325, 8.338], [8.675, 10.039, 11.977], [5.51, 4.413, 23.042], [9.01, 9.665, 23.06], [7.259, 1.748, 21.945], [9.01, 0.633, 21.668], [4.642, 9.819, 19.229], [1.1, 9.825, 17.548], [7.261, 8.371, 23.429], [5.51, 3.16, 21.457], [9.013, 8.414, 21.475], [10.537, 5.467, 16.212], [5.564, 4.882, 18.061], [7.257, 5.56, 23.474], [7.256, 0.314, 23.481], [7.556, 8.842, 15.648], [5.149, 2.275, 17.566], [5.566, 8.116, 19.305], [3.566, 5.754, 18.244], [8.834, 8.552, 19.299], [10.406, 7.186, 19.771], [5.51, 0.632, 21.66], [5.475, 8.783, 16.06], [10.656, 5.989, 18.239], [5.509, 9.667, 23.057], [2.009, 0.634, 21.661], [2.009, 4.414, 23.047], [9.001, 2.518, 19.265], [5.512, 8.412, 21.473], [5.672, 5.339, 15.946], [9.008, 4.412, 23.045], [2.229, 1.652, 17.675], [3.759, 0.317, 23.478], [3.607, 4.886, 16.176], [7.339, 7.278, 19.885], [1.661, 4.645, 18.363], [3.761, 7.003, 21.954], [10.756, 3.121, 23.42], [10.855, 2.035, 19.806], [5.572, 7.039, 14.664], [5.416, 3.303, 19.311], [3.997, 0.562, 17.952], [10.762, 8.373, 23.43], [8.044, 0.129, 16.934], [9.222, 3.546, 14.394], [7.058, 8.999, 18.092], [9.01, 5.888, 21.662], [10.759, 1.751, 21.949], [1.816, 0.56, 15.164], [10.761, 7.004, 21.955], [3.761, 5.561, 23.475], [3.839, 1.825, 19.716], [8.365, 2.171, 17.403], [9.322, 4.361, 18.426], [10.818, 2.741, 16.484], [3.761, 3.121, 23.413], [2.005, 3.161, 21.463], [10.76, 0.316, 23.482], [3.76, 1.75, 21.943], [9.009, 3.161, 21.46], [3.958, 6.987, 19.758], [10.759, 5.561, 23.475], [2.011, 5.886, 21.661], [1.948, 7.083, 17.712], [2.01, 8.411, 21.473], [8.842, 3.83, 16.321], [2.009, 9.668, 23.056], [7.26, 7.003, 21.953], [7.258, 3.119, 23.414], [2.11, 2.93, 19.336], [9.743, 0.233, 16.029], [7.123, 2.221, 19.826], [5.511, 5.886, 21.656], [3.76, 8.373, 23.427], [4.992, 9.419, 14.273], [4.572, 2.148, 15.051], [4.141, 3.462, 12.58], [1.209, 2.648, 13.829], [9.42, 7.599, 17.447], [5.296, 5.768, 11.475], [11.007, 6.514, 14.793], [3.556, 9.358, 16.712], [1.641, 7.804, 15.164], [8.955, 10.509, 18.821], [10.376, 3.721, 12.92], [4.517, 1.855, 13.273], [7.727, 5.835, 16.159], [3.685, 4.288, 19.63], [1.134, 5.158, 13.907], [7.572, 2.493, 13.447], [7.241, 1.359, 15.263], [0.797, 0.908, 16.575], [8.503, 7.409, 15.917], [9.501, 7.327, 14.48], [1.882, 3.851, 15.521], [1.975, 8.562, 16.733], [9.327, 2.139, 12.239]]}, "run_times": ["melt and quench of 2 cells with the learned potential PET-MAD, 64 runs (167 atoms): 2,345 to 8,513 s each on 4 vCPUs (AMD EPYC, Intel Xeon).", "r²SCAN relaxation, 126 runs (167 atoms): 116 to 744 s each on 16 vCPUs (AMD EPYC, Intel Xeon).", "HSE06 single point, 4 runs (167 atoms): 436 to 985 s each on 16 vCPUs (AMD EPYC, Intel Xeon).", "r²SCAN relaxation (167 atoms): 988 s on 16 vCPUs (Intel Xeon)."]}